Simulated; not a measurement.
{"formula": "TiTaMo4", "space_group": "Cmmm", "property": "relaxed structure and formation energy", "method": {"name": "r²SCAN", "program": "dft", "known_error": "On alloys and other crystals with few anions or none in our tests, it missed measured formation enthalpies by 0.05 eV per atom and volumes by 1.5% on average. Its competing phases and elements may have used any of our builds. Put on one zero, their energies agreed within 0.13 meV per atom in nine of ten, but about one magnetic run in fifty ended in another state."}, "notes": ["A learned potential took the relaxation's first steps, and DFT finished it. No distortion of lower symmetry was looked for, except any that an order of spins or orbitals brings, so the crystal may be unstable against one.", "The values with spin–orbit coupling rest on a further run, with no atom moved. All the others leave it out.", "The hull is built from a list of measured and predicted phases of these elements, in the same method. Most of those were relaxed by a learned potential and then loosely by DFT, which in a few left the potential's cell as it was.", "In our tests the cohesive energies of 22 transition metals missed by 0.4 eV per atom on average, and a compound carries its elements' errors in proportion.", "The states at the Fermi level are averaged over about 0.1 eV.", "A label such as Mo1 counts that element's sites, in the structure's order.", "The formation energy is relative to ω-Ti (lower in r²SCAN than its usual form), bcc Ta and bcc Mo.", "Our list of phases has no other structure of this formula, so none was compared."], "structure": {"cell": {"a": 4.467, "b": 9.619, "c": 4.468}, "sites": [["Ti", "2a", 0, 0, 0], ["Ta", "2c", 0.5, 0, 0.5], ["Mo", "4i", 0, 0.3269, 0], ["Mo", "4j", 0, 0.1715, 0.5]], "relaxed_in": "r²SCAN", "before_relaxation": {"source": "a calculated one from the Alexandria database", "space_group": "Cmmm", "cell": {"a": 4.493, "b": 9.66, "c": 4.477}, "sites": [["Ti", "2a", 0, 0, 0], ["Ta", "2c", 0.5, 0, 0.5], ["Mo", "4i", 0, 0.3277, 0], ["Mo", "4j", 0, 0.1707, 0.5]]}}, "values": {"formation_energy_eV_per_atom": -0.173, "energy_above_hull_meV_per_atom": 0, "cohesive_energy_eV_per_atom": 6.03, "band_gap_eV": 0.0, "states_at_fermi_level_per_eV_per_atom": 0.52, "unenhanced_sommerfeld_coefficient_mJ_per_K2_per_mol_of_atoms": 1.24, "density_g_per_cm3": 10.6, "volume_Å3_per_atom": 16.0, "magnetic_order": "none", "formation_energy_with_spin_orbit_eV_per_atom": -0.174, "band_gap_with_spin_orbit_eV": 0.0, "states_at_fermi_level_with_spin_orbit_per_eV_per_atom": 0.53, "dimensions_of_bonding": 3, "is_polar": false, "nearest_neighbours_Å": {"Mo–Mo": 2.68, "Ta–Mo": 2.78, "Ti–Mo": 2.78}, "neighbours": {"Ti": "10 Mo (4 at 2.78, 4 at 2.79 and 2 at 3.14 Å) and 4 Ta at 3.16 Å", "Ta": "10 Mo (4 at 2.78, 4 at 2.79 and 2 at 3.16 Å) and 4 Ti at 3.16 Å", "Mo1": "9 Mo (4 at 2.68 to 2.69 and 5 at 3.16 to 3.33 Å), 3 Ti (2 at 2.79 and 1 at 3.14 Å) and 2 Ta at 2.79 Å", "Mo2": "9 Mo (4 at 2.69 to 2.70 and 5 at 3.16 to 3.30 Å), 3 Ta (2 at 2.78 and 1 at 3.16 Å) and 2 Ti at 2.78 Å"}, "lowest_mixture_of_other_formulas": [{"formula": "Ti3TaMo8", "space_group": "Immm", "share_of_atoms": 0.545, "formation_energy_eV_per_atom": -0.158, "structure_is_by_analogy": true}, {"formula": "Ta2Mo3", "space_group": "I4/mmm", "share_of_atoms": 0.303, "formation_energy_eV_per_atom": -0.199, "structure_is_from": "Alexandria"}, {"formula": "TiMo4", "space_group": "R-3m", "share_of_atoms": 0.151, "formation_energy_eV_per_atom": -0.137, "structure_is_from": "OQMD"}], "energy_above_that_mixture_meV_per_atom": -5}, "notes_on_the_results": {"notes": ["The relaxed crystal is itself among the listed phases, one from Alexandria.", "No lower state came from starting with parallel or opposed spins."]}, "run_times": {"relaxation_and_ground_state": ["The learned potential PET-MAD, first guess at the structure, which DFT may not use (6 atoms): 9 s on 4 vCPUs (AMD EPYC).", "r²SCAN single point, 11 runs: from 8 s (6 atoms, 320 k-points, light settings) to 24 s (12 atoms, 160 k-points, spin-polarised, light settings) on 4 vCPUs (AMD EPYC), summing to 2.3 min.", "r²SCAN single point, 2 runs (12 atoms, 192 k-points, spin-polarised, light settings): 13 to 19 s each on 16 vCPUs (AMD EPYC).", "r²SCAN relaxation (6 atoms, 420 k-points, 6 steps): 22 s on 4 vCPUs (AMD EPYC).", "r²SCAN relaxation (6 atoms, 900 k-points, 5 steps): 12 s on 16 vCPUs (AMD EPYC).", "r²SCAN single point with band energies (6 atoms, 480 k-points, bands at 382 k-points): 9 s on 16 vCPUs (AMD EPYC).", "r²SCAN single point with density of states (6 atoms, 300 k-points, 2,400-point k-mesh for the density of states): 13 s on 4 vCPUs (AMD EPYC).", "r²SCAN+SOC single point with density of states (6 atoms, 300 k-points, 2,400-point k-mesh for the density of states): 22 s on 16 vCPUs (AMD EPYC).", "Together these used 32 vCPU-minutes."]}}